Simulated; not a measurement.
{"formula": "MgFe(SeO4)2", "space_group": "I-4m2", "property": "altermagnetism and spin splitting", "method": {"name": "r²SCAN+U (U = 2.5 eV on Fe)", "program": "dft", "known_error": "Its classing of a given order agreed with a second analysis for all 137 antiferromagnets in our tests, so it is as sure as the calculated order and structure."}, "notes": ["These values belong to the calculated collinear order, which may well not be the real one, and another order would have others.", "The remaining notes are on the crystal's structure and ground state.", "In our tests on oxides, the gap in r²SCAN with a U missed measured ones by 0.5 eV on average, and was about as often too wide as too narrow.", "r²SCAN+U can choose the wrong magnetic order, or give one to a crystal that really has none."], "structure": {"cell": {"a": 6.816, "c": 6.03}, "sites": [["Mg", "2a", 0, 0, 0], ["Fe", "2c", 0, 0.5, 0.25], ["Se", "2b", 0, 0, 0.5], ["Se", "2d", 0, 0.5, 0.75], ["O", "8i", 0.1837, 0, 0.677], ["O", "8i", 0.3149, 0, 0.0749]], "relaxed_in": "r²SCAN+U (U = 2.5 eV on Fe)", "starting_structure": "a calculated one from the Alexandria database"}, "values": {"is_altermagnet": false, "largest_spin_moment_within_a_sphere_μB": 3.56}, "ground_state": {"method": "r²SCAN+U", "program": "dft", "energy_above_hull_meV_per_atom": 132, "magnetic_order": "antiferromagnetic"}, "notes_on_the_results": {"notes": ["In the calculated order, spins are opposed in half of the Fe–Fe pairs at 5.69 Å and in none at 6.03 Å. The real crystal's pattern can be another.", "It isn't an altermagnet, since a translation takes one spin's atoms to the other's, which makes the two spins' bands the same at every k-point. None of the orders that were searched is one."]}}